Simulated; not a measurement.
{"material": "amorphous SiO₂/largely crystalline HfO₂ with an oxide layer of 75% Nb and 25% Zr", "family": "dipole layers between amorphous silica and largely crystalline hafnia", "design": {"dopant": "Nb", "codopant": "Zr", "share": 25}, "added_cations_1e14_per_cm2": {"Nb": 5.44, "Zr": 1.81}, "method": "Learned potentials made this structure. NEP89 quenched the two films, and PET-MAD relaxed them, and then, with every mass set to 25 u, melted the middle of the stack at 5000 K, held it at 3200 K for 4.5 ps, cooled it to 1400 K in 9 ps and then to 100 K, and relaxed it. r²SCAN at 500 eV (PAW, Γ point, dipole correction) then relaxed it for up to 12 steps, towards 0.12 eV/Å. Atoms tagged 0 stayed where the potentials put them, and those tagged 2 moved as one body. The undoped stacks' and crystalline oxides' values were calculated beforehand in the DFT code, with the same PAW files. A threshold shift is the vacuum step of a blank, which is the same stack with a layer of HfO₂, less this stack's.", "check_against_measurements": "This method missed its check: for six elements, differences between mean shifts were 0.32 V off, where 0.25 was allowed and predicting no change gives 0.44. That supports a large change's direction, and not its size. The other quantities are unchecked. No measured shift was compared for Nb. No measured shift was compared for Zr.", "limits": "There is no silicon channel, gate metal or fixed charge, and the layer was put at the interface by hand. The potentials have no explicit long-range electrostatics. PET-MAD's energies favour large dipoles more than r²SCAN's do, so it probably exaggerates differences between layers. The slab's free faces can set its gap. The melt's height is fixed by an assumed volume for each oxide, which the added thickness mostly repeats.", "note": "This is one small glass. Its step scatters from glass to glass by 0.6 to 1.2 V, depending on the layer, so only the mean of many is a prediction. A state's shares are as the DFT code divides it among the atoms, and another division would give other shares.", "zero_of_the_shifts": "The blank only adds HfO₂ to HfO₂, which should shift nothing, yet its vacuum step lies 0.26 ± 0.05 V from that of the stack with no layer, for an unknown cause. So the zero of these shifts is unsure by about that much, and those from the blank were mostly more negative than the measured ones. This layer's mean shift is negative from the blank and positive from the stack with no layer, so the calculation doesn't show which way it moves a threshold.", "threshold_shift_of_all_cells_V": {"mean": -0.156, "standard_error": 0.06, "cells": 126, "mean_from_the_stack_with_no_layer": 0.112}, "r2SCAN": {"vacuum_step_hafnia_less_silica_eV": -2.071, "slab_gap_eV": 3.268, "highest_filled_state_shares": {"O": 0.95, "Si": 0.02, "Hf": 0.01, "Zr": 0.01, "Nb": 0.01}, "lowest_empty_state_shares": {"O": 0.31, "Si": 0.0, "Hf": 0.05, "Zr": 0.01, "Nb": 0.63}, "threshold_shift_V": 0.126, "largest_force_left_eV_per_angstrom": 0.11, "dopants": {"Nb": {"effective_coordination_number": 4.89, "oxygen_bond_angstrom": 1.932, "share_of_its_oxygens_on_Si": 0.29, "share_of_its_oxygens_on_Hf": 0.5}, "Zr": {"effective_coordination_number": 5.49, "oxygen_bond_angstrom": 2.099, "share_of_its_oxygens_on_Si": 0.31, "share_of_its_oxygens_on_Hf": 0.38}}, "Si_O_Si_bridges": 42, "oxygens_on_one_Si": 12, "O_O_bonds": 0}, "structure_from_the_learned_potentials": {"cell_angstrom": [10.5, 10.5, 30.0], "elements": "O O O O O Si Si O Si Si Si Si O O O O O O Si O O O Si O Si Si O Si Si O O O O O O Si O O O O Si O O O O Si Si Si O O O Si Si Si O O O O O O O Si O O O Si O O Si Si O O Hf Hf O Hf Hf O Hf O O O O O Hf O O O O Hf O O Hf Hf Hf Hf Hf O Hf O O Hf Hf O O O O O O O O Hf O O Hf O Hf O O O O O Hf O O Hf O O O O O Hf O O O O Hf O Hf O O O Hf O Zr O O O O Nb O O Nb O O Nb Nb O O O O O O O Nb O O Nb O O Zr", "tags": "111000101010110100111100010011000101110011101011010100111101110001110000212121122211121111122121111122212111222222222221211111122122211121121222111111111111111111111111111", "positions_angstrom": [[7.503, 0.754, 10.032], [1.194, 8.022, 9.677], [9.741, 0.397, 14.673], [3.056, 2.138, 5.471], [9.836, 2.84, 7.764], [6.588, 8.017, 8.721], [9.353, 8.342, 11.69], [6.633, 6.939, 7.517], [2.765, 8.243, 9.456], [5.746, 5.693, 7.029], [3.942, 3.295, 13.804], [9.728, 3.36, 6.21], [7.811, 8.137, 12.103], [0.336, 4.008, 19.104], [7.892, 8.933, 8.566], [2.57, 1.292, 11.353], [4.562, 0.267, 6.638], [6.863, 2.815, 7.704], [6.668, 7.093, 11.739], [0.921, 3.568, 11.201], [6.87, 2.375, 12.176], [6.412, 7.24, 10.14], [1.737, 2.535, 6.305], [1.404, 1.349, 7.381], [3.181, 6.99, 6.884], [0.652, 6.541, 10.062], [0.522, 5.616, 8.713], [4.098, 9.515, 7.505], [9.586, 9.299, 14.596], [5.81, 1.46, 20.404], [2.936, 9.624, 8.657], [5.341, 8.984, 8.394], [10.031, 4.957, 6.335], [9.422, 9.569, 10.628], [1.696, 6.51, 6.483], [1.069, 1.953, 11.334], [3.649, 9.789, 12.821], [3.031, 7.154, 13.14], [3.284, 7.019, 8.519], [5.412, 4.876, 8.39], [3.874, 0.741, 12.133], [0.457, 1.496, 9.904], [3.706, 2.977, 15.361], [1.871, 3.975, 7.073], [2.795, 3.901, 12.834], [6.883, 3.196, 6.109], [1.58, 4.708, 12.133], [1.271, 5.004, 14.924], [3.531, 8.483, 6.382], [0.762, 5.309, 13.397], [0.426, 2.668, 5.349], [3.843, 8.252, 12.343], [5.512, 3.273, 8.504], [0.095, 1.511, 8.336], [9.838, 6.941, 10.957], [5.085, 4.464, 13.585], [3.659, 8.246, 10.762], [1.77, 5.88, 11.032], [6.562, 4.777, 5.98], [5.171, 0.528, 11.165], [8.952, 3.472, 13.446], [8.564, 10.174, 9.39], [9.449, 0.382, 8.239], [4.343, 6.039, 6.304], [8.344, 2.953, 5.502], [6.361, 1.568, 10.839], [5.666, 2.779, 10.004], [5.372, 7.58, 12.629], [0.892, 5.282, 7.175], [4.426, 1.811, 6.262], [4.299, 2.592, 7.685], [5.72, 2.302, 5.414], [7.413, 1.689, 24.221], [0.455, 2.625, 20.564], [2.16, 0.545, 24.64], [0.4, 7.911, 20.483], [3.913, 1.696, 24.22], [7.426, 4.16, 19.185], [9.248, 0.11, 19.366], [2.158, 5.799, 24.648], [0.41, 2.949, 22.642], [9.16, 8.238, 24.59], [3.854, 6.391, 19.064], [2.4, 4.423, 17.624], [2.148, 0.112, 19.206], [5.665, 0.545, 24.644], [2.231, 7.678, 17.373], [0.918, 3.399, 15.114], [0.384, 9.222, 18.913], [7.484, 2.689, 20.574], [9.184, 4.056, 20.958], [0.408, 5.474, 22.834], [3.908, 6.949, 24.218], [4.088, 3.131, 17.268], [9.161, 9.606, 23.112], [5.646, 5.346, 19.325], [7.236, 8.058, 20.4], [5.738, 3.984, 21.045], [7.097, 8.006, 16.74], [9.026, 6.774, 20.328], [9.158, 5.797, 24.651], [0.41, 1.692, 24.221], [5.662, 9.61, 23.115], [5.649, 9.263, 20.96], [5.66, 5.801, 24.648], [2.091, 9.364, 20.931], [2.245, 1.54, 20.738], [2.092, 4.12, 20.92], [7.413, 0.224, 22.823], [5.66, 2.987, 24.595], [9.161, 2.984, 24.604], [2.16, 9.612, 23.112], [2.157, 8.24, 24.584], [0.41, 8.2, 22.631], [7.411, 6.946, 24.22], [0.41, 0.227, 22.826], [9.16, 4.356, 23.129], [7.42, 2.946, 22.642], [5.657, 8.241, 24.59], [2.108, 6.827, 20.725], [3.911, 8.201, 22.632], [10.02, 8.747, 13.107], [4.066, 2.494, 20.616], [4.019, 3.949, 19.304], [5.662, 6.742, 20.855], [5.914, 0.454, 18.534], [0.517, 6.399, 18.85], [7.415, 8.196, 22.634], [3.909, 5.473, 22.835], [2.81, 5.44, 15.18], [3.914, 0.227, 22.828], [5.66, 4.361, 23.126], [2.162, 2.986, 24.596], [9.07, 7.657, 17.424], [7.097, 5.592, 12.244], [5.835, 1.889, 17.147], [0.409, 6.948, 24.218], [0.425, 1.257, 18.987], [3.927, 7.928, 20.547], [9.159, 0.54, 24.642], [9.162, 9.286, 20.942], [7.412, 5.473, 22.834], [2.158, 4.359, 23.124], [3.912, 2.949, 22.638], [4.38, 6.456, 14.526], [5.575, 4.461, 17.361], [3.818, 9.258, 19.001], [3.84, 1.445, 18.715], [8.814, 4.907, 17.438], [0.33, 7.464, 16.934], [4.339, 1.847, 13.207], [0.288, 8.733, 15.579], [9.322, 5.172, 19.172], [8.165, 8.844, 15.217], [9.19, 1.486, 20.863], [10.032, 2.264, 14.456], [3.547, 8.969, 16.941], [8.956, 2.439, 16.011], [7.497, 9.55, 18.9], [0.344, 5.917, 15.903], [6.064, 6.789, 15.649], [2.482, 10.437, 17.057], [6.753, 6.973, 18.611], [7.81, 1.574, 18.692], [7.112, 3.939, 13.25], [5.578, 9.418, 17.121], [6.988, 3.782, 15.067], [2.249, 5.231, 19.264], [0.35, 1.617, 12.731], [3.898, 8.315, 15.276], [7.458, 3.316, 17.011]]}, "structure_after_r2SCAN": {"cell_angstrom": [10.5, 10.5, 30.0], "elements": "O O O O O Si Si O Si Si Si Si O O O O O O Si O O O Si O Si Si O Si Si O O O O O O Si O O O O Si O O O O Si Si Si O O O Si Si Si O O O O O O O Si O O O Si O O Si Si O O Hf Hf O Hf Hf O Hf O O O O O Hf O O O O Hf O O Hf Hf Hf Hf Hf O Hf O O Hf Hf O O O O O O O O Hf O O Hf O Hf O O O O O Hf O O Hf O O O O O Hf O O O O Hf O Hf O O O Hf O Zr O O O O Nb O O Nb O O Nb Nb O O O O O O O Nb O O Nb O O Zr", "tags": "111000101010110100111100010011000101110011101011010100111101110001110000212121122211121111122121111122212111222222222221211111122122211121121222111111111111111111111111111", "positions_angstrom": [[7.546, 0.751, 10.022], [1.214, 8.006, 9.719], [9.841, 0.26, 14.662], [3.056, 2.138, 5.471], [9.836, 2.84, 7.764], [6.588, 8.017, 8.721], [9.377, 8.302, 11.667], [6.633, 6.939, 7.517], [2.775, 8.24, 9.457], [5.746, 5.693, 7.029], [4.031, 3.211, 13.717], [9.728, 3.36, 6.21], [7.833, 8.12, 12.095], [0.426, 3.712, 19.021], [7.892, 8.933, 8.566], [2.622, 1.184, 11.284], [4.562, 0.267, 6.638], [6.863, 2.815, 7.704], [6.722, 7.046, 11.715], [0.997, 3.481, 11.179], [6.909, 2.322, 12.15], [6.441, 7.214, 10.128], [1.737, 2.535, 6.305], [1.404, 1.349, 7.381], [3.181, 6.99, 6.884], [0.668, 6.519, 10.063], [0.522, 5.616, 8.713], [4.098, 9.515, 7.505], [9.677, 9.164, 14.582], [5.898, 1.166, 20.322], [2.936, 9.624, 8.657], [5.341, 8.984, 8.394], [10.031, 4.957, 6.335], [9.443, 9.537, 10.619], [1.696, 6.51, 6.483], [1.138, 1.868, 11.292], [3.708, 9.716, 12.808], [3.078, 7.049, 13.094], [3.284, 7.019, 8.519], [5.412, 4.876, 8.39], [3.924, 0.644, 12.07], [0.466, 1.449, 9.892], [3.812, 2.85, 15.27], [1.871, 3.975, 7.073], [2.903, 3.853, 12.748], [6.883, 3.196, 6.109], [1.649, 4.636, 12.09], [1.359, 4.857, 14.89], [3.531, 8.483, 6.382], [0.835, 5.189, 13.376], [0.426, 2.668, 5.349], [3.88, 8.177, 12.325], [5.512, 3.273, 8.504], [0.095, 1.511, 8.336], [9.838, 6.899, 10.934], [5.183, 4.368, 13.517], [3.692, 8.22, 10.748], [1.786, 5.827, 11.009], [6.562, 4.777, 5.98], [5.224, 0.448, 11.109], [9.049, 3.345, 13.397], [8.585, 10.158, 9.385], [9.449, 0.382, 8.239], [4.343, 6.039, 6.304], [8.344, 2.953, 5.502], [6.38, 1.534, 10.809], [5.665, 2.751, 10.001], [5.41, 7.496, 12.595], [0.892, 5.282, 7.175], [4.426, 1.811, 6.262], [4.299, 2.592, 7.685], [5.72, 2.302, 5.414], [7.503, 1.331, 24.138], [0.538, 2.317, 20.472], [2.25, 0.187, 24.557], [0.495, 7.605, 20.399], [4.002, 1.338, 24.137], [7.517, 3.89, 19.105], [9.328, -0.181, 19.286], [2.247, 5.441, 24.565], [0.5, 2.591, 22.559], [9.25, 7.88, 24.507], [3.943, 6.116, 18.986], [2.488, 4.196, 17.529], [2.241, -0.178, 19.13], [5.755, 0.187, 24.561], [2.338, 7.443, 17.294], [1.025, 3.247, 15.059], [0.478, 8.908, 18.806], [7.57, 2.389, 20.484], [9.275, 3.74, 20.872], [0.497, 5.116, 22.75], [3.998, 6.591, 24.135], [4.18, 2.909, 17.174], [9.25, 9.248, 23.028], [5.735, 5.072, 19.247], [7.315, 7.771, 20.309], [5.824, 3.668, 20.957], [7.186, 7.834, 16.7], [9.104, 6.474, 20.252], [9.248, 5.439, 24.568], [0.499, 1.334, 24.138], [5.751, 9.252, 23.032], [5.732, 8.955, 20.881], [5.75, 5.443, 24.564], [2.166, 9.038, 20.845], [2.335, 1.229, 20.652], [2.204, 3.79, 20.829], [7.502, -0.134, 22.74], [5.749, 2.629, 24.512], [9.251, 2.626, 24.52], [2.249, 9.254, 23.029], [2.247, 7.882, 24.501], [0.499, 7.842, 22.548], [7.5, 6.588, 24.137], [0.499, -0.131, 22.742], [9.25, 3.998, 23.046], [7.509, 2.588, 22.559], [5.746, 7.883, 24.507], [2.2, 6.508, 20.651], [4.001, 7.843, 22.549], [10.079, 8.646, 13.078], [4.148, 2.208, 20.517], [4.108, 3.68, 19.217], [5.755, 6.44, 20.781], [6.012, 0.236, 18.436], [0.61, 6.124, 18.785], [7.505, 7.838, 22.551], [3.999, 5.115, 22.752], [2.902, 5.299, 15.116], [4.003, -0.131, 22.745], [5.75, 4.003, 23.042], [2.252, 2.628, 24.512], [9.142, 7.42, 17.387], [7.183, 5.554, 12.213], [5.926, 1.696, 17.061], [0.498, 6.59, 24.134], [0.508, 0.954, 18.91], [4.012, 7.628, 20.456], [9.249, 0.182, 24.558], [9.259, 8.976, 20.848], [7.502, 5.115, 22.751], [2.247, 4.001, 23.041], [4.002, 2.591, 22.555], [4.46, 6.316, 14.43], [5.632, 4.261, 17.278], [3.895, 8.975, 18.927], [3.943, 1.178, 18.635], [8.909, 4.696, 17.371], [0.414, 7.296, 16.916], [4.395, 1.765, 13.118], [0.368, 8.555, 15.548], [9.413, 4.892, 19.102], [8.257, 8.711, 15.211], [9.271, 1.174, 20.782], [10.135, 2.126, 14.39], [3.631, 8.753, 16.854], [9.028, 2.305, 15.932], [7.574, 9.277, 18.806], [0.428, 5.74, 15.887], [6.125, 6.66, 15.587], [2.567, 10.218, 16.996], [6.818, 6.727, 18.534], [7.902, 1.3, 18.615], [7.228, 3.876, 13.191], [5.65, 9.23, 17.047], [7.081, 3.691, 14.999], [2.341, 4.946, 19.189], [0.437, 1.494, 12.69], [3.984, 8.196, 15.17], [7.525, 3.127, 16.91]]}, "run_times": ["melt and quench of 2 cells with the learned potential PET-MAD, 64 runs (171 atoms): 4,089 to 6,558 s each on 4 vCPUs (AMD EPYC).", "r²SCAN relaxation, 128 runs (171 atoms): 105 to 1,025 s each on 16 vCPUs (AMD EPYC, Intel Xeon).", "HSE06 single point, 4 runs (171 atoms): 503 to 756 s each on 16 vCPUs (AMD EPYC)."]}